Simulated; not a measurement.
{"formula": "Ti5Ru4Rh", "space_group": "P4/mmm", "property": "phonon-limited electrical resistivity", "method": {"name": "Harmonic phonons and their coupling to the electrons by linear response in r²SCAN, without spin–orbit coupling, and then the Boltzmann equation, whose result our own script scales to the converged plasma energy", "program": "dft", "known_error": "In our tests it gave 0.35 to 1.6 times the measured resistivities of 37 compounds, and typically 0.85 times."}, "notes": ["Its metals are perfectly ordered here, and a real alloy of them may not be. The resistivity is the ordered model's. Scattering by disorder is left out, and can far outweigh the phonons', so the disordered alloy's may be many times higher.", "The mesh of phonons stands for a supercell 12 Å wide. The electrons' smearing of 0.4 eV, with which the phonons were calculated, can hide a weak charge-density wave. For the sums over the Fermi surface, the phonons and their coupling were interpolated onto a much denser mesh.", "The resistivity that is given without an axis is the inverse of the conductivity's mean over directions, the mean free path is a mean too, and the plasma energy a root mean square.", "In our tests on 20 superconductors, λ in r²SCAN was typically 1.5 times the value inferred from experiment."], "caution": "Some of these results are doubtful; see the notes after them.", "values": {"resistivity_300K_microohm_cm": 21, "resistivity_by_axis_300K_microohm_cm": {"a": 19, "c": 27}, "resistivity_rise_300K_percent_per_K": 0.38, "resistivity_77K_microohm_cm": 2.6, "resistivity_of_8nm_wire_along_best_of_three_axes_300K_microohm_cm": 37, "current_weighted_mean_free_path_300K_nm": 11, "drude_lifetime_300K_fs": 15, "electronic_thermal_conductivity_by_wiedemann_franz_300K_W_per_m_K": 35, "plasma_energy_eV": 3.9, "plasma_energy_by_axis_eV": {"a": 4.2, "c": 3.4}, "root_mean_square_fermi_speed_1e6_m_per_s": 0.46, "states_of_both_spins_at_fermi_level_per_eV_per_atom": 0.4, "electron_phonon_coupling_lambda": 0.33, "transport_electron_phonon_coupling": 0.35, "phonon_energy_below_which_half_of_the_transport_coupling_lies_meV": 22, "phonon_energy_below_which_half_of_the_resistivity_at_77K_lies_meV": 15}, "structure": {"cell": {"a": 3.075, "c": 15.295}, "sites": [["Ti", "1a", 0, 0, 0], ["Ti", "2g", 0, 0, 0.1992], ["Ti", "2g", 0, 0, 0.3979], ["Ru", "2h", 0.5, 0.5, 0.1001], ["Ru", "2h", 0.5, 0.5, 0.3009], ["Rh", "1d", 0.5, 0.5, 0.5]], "relaxed_in": "r²SCAN", "starting_structure": "a calculated one from the Alexandria database"}, "ground_state": {"method": "r²SCAN", "program": "dft", "energy_above_hull_meV_per_atom": 3, "magnetic_order": "none"}, "notes_on_the_results": {"notes": ["In μΩ cm, the resistivity is 1207 times the transport coupling, λ_tr, over the square of the plasma energy in eV, times 0.93 for how fully 300 K excites the phonons, and times 0.84 for the rest: the current favours the states that scatter least, and the bands change within kT of the Fermi level. The rise with temperature and the value at 77 K are by Ziman's formula, which at 77 K lay 10 to 80% above the full Boltzmann equation in our tests.", "The wire is a square one along a, the best of three directions at right angles, whose walls scatter every electron diffusely. Wires in other directions may differ: in our two tests on cubic metals, they gave up to 7% more in NiAl, and about twice as much in ReO₃.", "The mean free path isn't scaled to the converged plasma energy, and its convergence with the mesh for the Fermi surface wasn't checked. With an eighth of the points on the mesh for the Fermi surface, the resistivity comes out 2% lower, and changes by up to 3% along single directions, and the wire's differs by 1%. The full mesh's density of states is within 3% of the converged one. The phonons' own mesh wasn't refined. At q = (0, 0, 0.5), q = (0.5, 0, 0.5) and q = (0.5, 0.5, 0.5) in the reciprocal axes of the cell that is given, where a distortion would double the primitive cell, the phonons are merely interpolated, so an instability there could be missed."]}, "run_times": {"this_property": ["r²SCAN single point, 2 runs (10 atoms): 8 s (64 k-points) and 26 s (676 k-points) on 4 vCPUs (Intel Xeon).", "r²SCAN relaxation (10 atoms, 288 k-points, 4 steps): 12 s on 16 vCPUs (Intel Xeon).", "r²SCAN DFPT electron–phonon coupling with its ground state, Boltzmann resistivity and Eliashberg equations (10 atoms, 432 k-points, 16-point q-mesh, 8,192-point fine k- and q-mesh): 26 min on 60 vCPUs (Intel Xeon).", "Together these used 26 vCPU-hours."]}}